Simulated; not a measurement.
{"formula": "K4NiP2S8", "space_group": "P-1", "property": "effective masses", "method": {"name": "r²SCAN+rVV10 without spin–orbit coupling or phonons, as the bare bands' conductivity masses, averaged over each edge's carriers at 300 K", "program": "The DFT code and BoltzTraP2 26.3.1"}, "notes": ["A carrier's mass is the harmonic mean over directions.", "The distance to the next band is the least at one k-point, among the states within 0.1 eV of the edge.", "Coordinates of k are in the reciprocal axes of the conventional cell.", "The remaining notes are on the crystal's structure and ground state.", "The gap in r²SCAN+rVV10 is typically 20 to 30% too narrow, by our tests."], "caution": "Some of these results are doubtful; see the notes after them.", "structure": {"cell": {"a": 6.357, "b": 6.815, "c": 8.865, "alpha": 87.06, "beta": 79.28, "gamma": 83.51}, "sites": [["K", "2i", 0.2697, 0.7691, 0.5037], ["K", "2i", 0.2878, 0.3242, 0.1343], ["Ni", "1a", 0, 0, 0], ["P", "2i", 0.1666, 0.2613, 0.7355], ["S", "2i", 0.1434, 0.8078, 0.1704], ["S", "2i", 0.2287, 0.5203, 0.8071], ["S", "2i", 0.2298, 0.2471, 0.5042], ["S", "2i", 0.3135, 0.024, 0.8482]], "relaxed_in": "r²SCAN+rVV10", "starting_structure": "a calculated one from the Open Quantum Materials Database"}, "values": {"electron_mass_mₑ": 4.0, "electron_masses_by_direction_mₑ": {"at 24° from [10−1]": 1.9, "at 5° from [101]": 5.4, "at 2° from the normal to the ac plane": 36}, "electron_density_of_states_mass_mₑ": 5.1, "effective_density_of_conduction_states_at_300_K_per_cm3": 2.9e+20, "conduction_bottom_at": "zone-boundary point k = (0.5, 0, 0)", "distance_to_the_next_conduction_band_eV": 0.96, "hole_mass_mₑ": 11, "hole_masses_by_direction_mₑ": {"at 6° from b": 7.2, "at 6° from the normal to the bc plane": 12, "at 3° from c": 22}, "hole_density_of_states_mass_mₑ": 13, "effective_density_of_valence_states_at_300_K_per_cm3": 1.1e+21, "valence_top_at": "zone-boundary point k = (0.5, 0.5, 0.5)", "distance_to_the_next_valence_band_eV": 0.0}, "ground_state": {"method": "r²SCAN+rVV10", "program": "dft", "energy_above_hull_meV_per_atom": 5, "magnetic_order": "none"}, "notes_on_the_results": {"notes": ["HSE06 puts the valence top at Γ, so the holes' masses may differ from these.", "The gap of these bands, 1.51 eV, is well under HSE06's with spin–orbit coupling, 3.01, but HSE06 can overstate the gaps of such compounds, so either may be the nearer."], "on_the_method": {"known_error": "We have no test on bands as narrow as its electrons' and holes', whose masses depend strongly on the functional, and whose real carriers often hop as small polarons."}}, "run_times": {"this_property": ["r²SCAN+rVV10 single point with band energies, 5 runs (15 atoms, 24 k-points): from 9 s (bands at 74 k-points) to 19 s (bands at 320 k-points) on 16 vCPUs (AMD EPYC), summing to 66 s.", "BoltzTraP2, band interpolation and Boltzmann transport (15 atoms, 4 bands, 399 irreducible k-points): 5 s on 4 vCPUs (Intel Xeon).", "Together these used 18 vCPU-minutes."]}}